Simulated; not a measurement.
{"formula": "CsCaTmCl6", "space_group": "P312", "property": "Bader charges", "method": {"name": "r²SCAN+rVV10, with Bader's analysis of the density", "program": "our DFT code", "known_error": "In our tests on ten compounds of lanthanides with 4f in the core, our DFT code's charge on the lanthanide was 0.03 to 0.08 e higher than VASP's, and no other element's differed by more."}, "notes": ["A Bader charge is not an oxidation state: in a salt it's usually smaller, and in an alloy it also counts how the atoms share the space.", "Our own script averages the atoms' charges, and gives any maximum of the density on a bond between two like atoms of a non-metal or metalloid to those atoms.", "The remaining notes are on the crystal's structure and ground state.", "Tm is calculated as trivalent, with its 4f electrons held in the core, so their moment and levels are left out. Its PAW file is pslibrary's, regenerated with an added f projector that was set by agreement with VASP.", "Tm's empty 4f level may really lie below the conduction band, and narrow the gap.", "The gap in r²SCAN+rVV10 is usually too narrow, unless a real 4f level lies inside it."], "values": {"mean_charges_e": {"Cs": 0.9, "Ca": 1.6, "Tm": 2.14, "Cl": -0.77}, "mean_basin_volumes_Å3": {"Cs": 39.6, "Ca": 13.1, "Tm": 13.8, "Cl": 35.6}}, "structure": {"cell": {"a": 6.984, "c": 7.412}, "sites": [["Cs", "1a", 0, 0, 0], ["Ca", "1d", "1/3", "2/3", 0.5], ["Tm", "1f", "2/3", "1/3", 0.5], ["Cl", "6l", 0.3848, 0.0135, 0.704]], "relaxed_in": "r²SCAN+rVV10", "starting_structure": "a calculated one from the Alexandria database"}, "ground_state": {"method": "r²SCAN+rVV10", "program": "our DFT code", "energy_above_hull_meV_per_atom": 30, "magnetic_order_without_4f_moments": "none"}, "notes_on_the_results": {"notes": ["The basins leave out 11% of the cell, where the density is under 0.001 electrons per bohr³."]}, "run_times": {"this_property": ["Our DFT code, r²SCAN+rVV10 single point with Bader charges (9 atoms, 150 k-points): 51 s on 4 vCPUs (Intel Xeon)."]}}